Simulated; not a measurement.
{"formula": "Ti3Au4Zn2", "space_group": "C2/m", "property": "altermagnetism and spin splitting", "method": {"name": "r²SCAN", "program": "dft", "known_error": "Its classing of a given order agreed with a second analysis for all 137 antiferromagnets in our tests, so it is as sure as the calculated order and structure."}, "notes": ["These values belong to the calculated collinear order, which may well not be the real one, and another order would have others.", "The values leave out spin–orbit coupling.", "The remaining notes are on the crystal's structure and ground state.", "r²SCAN can give a metal moments that are too large, or that the real one lacks, and can choose the wrong order."], "structure": {"cell": {"a": 8.408, "b": 4.23, "c": 8.374, "beta": 99.69}, "sites": [["Ti", "2a", 0, 0, 0], ["Ti", "4i", 0.3343, 0, 0.4367], ["Au", "4i", 0.0081, 0, 0.3318], ["Au", "4i", 0.3356, 0, 0.1028], ["Zn", "4i", 0.3298, 0, 0.7736]], "relaxed_in": "r²SCAN", "starting_structure": "a calculated one from the Alexandria database"}, "values": {"is_altermagnet": false, "largest_spin_moment_within_a_sphere_μB": 0.99}, "ground_state": {"method": "r²SCAN", "program": "dft", "energy_above_hull_meV_per_atom": 80, "magnetic_order": "antiferromagnetic"}, "notes_on_the_results": {"notes": ["In the calculated order, spins are parallel out to 7.25 Å, and opposed in all of the Ti2–Ti2 pairs at 7.52 Å and in none at 7.61 Å. An element's sites are numbered as they come in the structure. The real crystal's pattern can be another.", "It isn't an altermagnet, since a translation takes one spin's atoms to the other's, which makes the two spins' bands the same at every k-point. None of the orders that were searched is one."]}}